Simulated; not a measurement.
{"formula": "K3HgZn2F9", "space_group": "P-3m1", "property": "refractive index and optical absorption", "method": {"name": "r²SCAN by independent particles, moved to HSE06's gap, without excitons, local fields, phonons or spin–orbit coupling", "program": "dft", "known_error": "In our tests on 54 crystals with direct gaps over 1.2 eV, it missed the refractive index measured below the gap by 3% on average, while Abbe numbers were about a quarter too high, and absorption near the edge was often only half the measured."}, "notes": ["If p, d or f levels of Hg form a band edge, spin–orbit coupling mixes them, which can brighten a weak or forbidden transition, though not one that parity forbids, and can shrink the spread between polarisations.", "The onsets rest on HSE06's gap, which is too narrow in such halides, and leave out excitons, which lower a real edge and so take back part of that error. In our tests on five, that gap lay from 1.5 eV under the measured edge of absorption to 0.3 above it.", "Coordinates of k are in the reciprocal axes of the conventional cell.", "The remaining notes are on the crystal's structure and ground state.", "The gap of a halide in r²SCAN is typically 25 to 35% too narrow, by our tests."], "caution": "Some of these results are doubtful; see the notes after them.", "structure": {"cell": {"a": 5.889, "c": 7.385}, "sites": [["K", "1a", 0, 0, 0], ["K", "2d", "1/3", "2/3", 0.321], ["Hg", "1b", 0, 0, 0.5], ["Zn", "2d", "1/3", "2/3", 0.8486], ["F", "3e", 0.5, 0, 0], ["F", "6i", 0.1749, 0.8251, 0.6886]], "relaxed_in": "r²SCAN", "starting_structure": "a calculated one from the Alexandria database"}, "values": {"refractive_index_at_long_wavelengths": 1.52, "electronic_permittivity": 2.3, "refractive_index_at_589_nm": 1.53, "refractive_index_at_589_nm_by_polarisation": {"across c": 1.53, "along c": 1.54}, "birefringence_at_long_wavelengths": 0.007, "birefringence_at_589_nm": 0.007, "abbe_number": 55, "onset_of_direct_absorption_at_1_per_μm_eV": 5.27, "onset_above_band_gap_eV": 1.04, "onset_of_direct_absorption_at_10_per_μm_eV": 6.39, "direct_absorption_at_589_nm_per_μm": 0, "efficiency_of_an_ideal_solar_cell_0.5_μm_thick_by_direct_absorption_percent": 0.0}, "ground_state": {"method": "r²SCAN", "program": "dft", "energy_above_hull_meV_per_atom": 21, "magnetic_order": "none"}, "notes_on_the_results": {"notes": ["Every transition is moved up by 1.51 eV, which makes the least direct gap 4.59 eV, as in HSE06. The band gap in HSE06 is 4.23 eV, and without phonons nothing is absorbed between the two.", "The transition across r²SCAN's least direct gap, at a point near k = (0.06, 0, 0.16), is weak: its Kane energy 2|p|²/m is 0.03 eV, as a mean over polarisations (0.04 across c and 0.00 along c). The first transition at that point whose mean Kane energy is 1 eV or more lies 1.92 eV higher.", "Direct absorption that is under 1 per μm, but can still matter in a thick piece, begins at the least direct gap of 4.59 eV.", "Some polarisation reaches 1 per μm at 5.18 eV, and at 5.47 eV all of them do, a spread of 0.28 eV. By axis, it is first reached at 5.18 eV across c and 5.47 eV along c.", "Up to 12 eV, the mean ε₂, smoothed by 0.1 eV, has peaks of 2.2 at 6.8 eV and 1.5 at 9.6 eV.", "Spin–orbit coupling, which is left out, narrows the least direct gap by 0.07 eV, and may move the onsets by as much."]}, "run_times": {"this_property": ["HSE06 single point with band energies (15 atoms, 48 k-points, bands at 3 k-points): 27 s on 16 vCPUs (Intel Xeon).", "r²SCAN single point with independent-particle optics (15 atoms, 100 k-points, 114 bands, k·p interpolation between the k-points): 65 s on 4 vCPUs (Intel Xeon).", "r²SCAN single point with independent-particle optics (15 atoms, 100 k-points, 1 k-point for the optics, 25 empty bands): 15 s on 4 vCPUs (Intel Xeon).", "Together these used 13 vCPU-minutes."]}}